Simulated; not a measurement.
{"formula": "Zr4Cu3Ga", "space_group": "Pmm2", "property": "Bader charges", "method": {"name": "r²SCAN, with Bader's analysis of the density", "program": "our DFT code", "known_error": "In our tests on over 100 crystals, our DFT code's and VASP's mean charges of an element differed by 0.01 e in the median, and by about 0.3 e at most, in perchlorates, where our DFT code's match a calculation with all the electrons."}, "notes": ["Sites are numbered by element in the order of the structure's list, and are given only where an element's atoms differ by 0.05 e or more.", "A Bader charge is not an oxidation state: in a salt it's usually smaller, and in an alloy it also counts how the atoms share the space.", "Our own script averages the atoms' charges, and gives any maximum of the density on a bond between two like atoms of a non-metal or metalloid to those atoms.", "Electrons between the atoms, as in an electride, count as an atom's unless the density has a maximum there."], "caution": "The crystal's structure or ground state is in some doubt; see the notes after the results.", "values": {"mean_charges_e": {"Zr": 1.25, "Cu": -1.26, "Ga": -1.23}, "charges_of_unlike_sites_e": {"Zr1": 1.21, "Zr2": 1.26, "Zr3": 1.26, "Zr4": 1.27, "Cu1": -1.27, "Cu2": -1.29, "Cu3": -1.21}, "mean_basin_volumes_Å3": {"Zr": 16.5, "Cu": 18.8, "Ga": 20.7}}, "structure": {"cell": {"a": 3.358, "b": 4.088, "c": 10.439}, "sites": [["Zr", "1a", 0, 0, 0], ["Zr", "1b", 0, 0.5, 0.315], ["Zr", "1c", 0.5, 0, 0.5085], ["Zr", "1d", 0.5, 0.5, 0.8045], ["Cu", "1a", 0, 0, 0.7268], ["Cu", "1b", 0, 0.5, 0.5864], ["Cu", "1c", 0.5, 0, 0.2293], ["Ga", "1d", 0.5, 0.5, 0.086]], "relaxed_in": "r²SCAN", "starting_structure": "a calculated one from the Alexandria database"}, "ground_state": {"method": "r²SCAN", "program": "our DFT code", "energy_above_hull_meV_per_atom": 55, "magnetic_order": "ferromagnetic", "kind_of_order_is_decided_in_this_method": false}, "notes_on_the_results": {"notes": ["The remaining notes are on the crystal's structure and ground state.", "The magnetic order is undecided, since the lowest states are too close to rank with confidence. DFT often gives a metal weak moments that the real one lacks, so this one's may not be real."]}, "run_times": {"this_property": ["Our DFT code, r²SCAN single point with Bader charges (8 atoms, 594 k-points, spin-polarised): 78 s on 16 vCPUs (AMD EPYC)."]}}